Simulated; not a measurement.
{"formula": "PdO", "space_group": "P4_2/mmc", "property": "Seebeck coefficient against doping and temperature", "of": {"carriers": "holes"}, "method": {"name": "Boltzmann equation at a constant relaxation time, on HSE06's bands with spin–orbit coupling", "program": "The DFT code and BoltzTraP2 26.3.1", "known_error": "In our tests on five undoped semimetals at 300 K, it had the wrong sign in two, and missed the measured coefficients by 8 to 79 μV/K, while it gave another, Fe₂VAl, a false gap of about 1 eV. In later tests with the DFT code on ScAs and WSi₂, whose bands overlap by over 1 eV, it had the right signs, and missed their small coefficients by up to 7 μV/K. Our only test on a doped crystal whose bands overlap by over 0.1 eV in r²SCAN was Cu₃SbSe₄, which is really a semiconductor, and there it missed measured coefficients by up to 370 μV/K. Our tests had bands that were fitted to HSE06's levels at fewer k-points."}, "notes": ["Each mass is that of one parabolic band with as many holes and the same conductivity or Seebeck coefficient. Those are of the holes alone, and count the undoped crystal's own among them.", "The values without an axis are for grains of all orientations side by side.", "While one sign of carrier conducts, the coefficient depends on how the relaxation time changes with energy, and not on its length. The second set of values has scattering in proportion to the density of states, which in doped crystals missed measurements by more, nearly always falling short, and sometimes had the wrong sign.", "Doping only moves the Fermi level in the static crystal's bands, which is crude at 10²¹ per cm³. Phonon drag and polarons are left out, and whether the crystal can be so doped or so heated isn't calculated."], "caution": "Some of these results are doubtful; see the notes after them.", "values": {"net_doping_per_cm3": [1e+18, 1e+19, 1e+20, 1e+21], "seebeck_coefficient_microvolt_per_K": {"300 K": [474, 281, 130, 64], "600 K": [614, 419, 241, 117], "900 K": [345, 496, 317, 160]}, "seebeck_coefficient_with_scattering_by_density_of_states_microvolt_per_K": {"300 K": [401, 208, 57, 30], "600 K": [510, 315, 139, 54], "900 K": [285, 382, 205, 81]}, "seebeck_coefficient_by_axis_microvolt_per_K": {"a": {"300 K": [470, 278, 127, 66], "600 K": [613, 418, 241, 121], "900 K": [464, 504, 321, 167]}, "c": {"300 K": [496, 303, 146, 53], "600 K": [619, 426, 241, 94], "900 K": [-22, 459, 296, 122]}}, "conductivity_over_relaxation_time_1e18_per_ohm_m_s": {"300 K": [0.033, 0.32, 2.7, 23], "600 K": [0.027, 0.27, 2.5, 23], "900 K": [0.049, 0.25, 2.4, 23]}, "conductivity_over_relaxation_time_by_axis_1e18_per_ohm_m_s": {"a": {"300 K": [0.043, 0.41, 3.4, 29], "600 K": [0.034, 0.33, 3.2, 29], "900 K": [0.056, 0.31, 3.0, 29]}, "c": {"300 K": [0.014, 0.14, 1.4, 12], "600 K": [0.013, 0.13, 1.3, 11], "900 K": [0.036, 0.12, 1.2, 10]}}, "undoped_seebeck_coefficient_microvolt_per_K": {"600 K": 106, "900 K": 65}, "undoped_seebeck_coefficient_with_scattering_by_density_of_states_microvolt_per_K": {"600 K": 237, "900 K": 51}, "undoped_seebeck_coefficient_by_axis_microvolt_per_K": {"a": {"600 K": 344, "900 K": 249}, "c": {"600 K": -397, "900 K": -316}}, "undoped_conductivity_over_relaxation_time_1e18_per_ohm_m_s": {"600 K": 0.0014, "900 K": 0.041}, "undoped_conductivity_over_relaxation_time_by_axis_1e18_per_ohm_m_s": {"a": {"600 K": 0.0014, "900 K": 0.042}, "c": {"600 K": 0.0014, "900 K": 0.041}}, "undoped_carriers_of_each_sign_per_cm3": {"600 K": 2.9e+16, "900 K": 9e+17}, "fermi_level_below_the_valence_band_top_eV": {"300 K": [-0.08, -0.01, 0.07, 0.25], "600 K": [-0.22, -0.1, 0.03, 0.23], "900 K": [-0.37, -0.22, -0.04, 0.21]}, "conductivity_mass_in_electron_masses": {"300 K": [0.85, 0.87, 1.0, 1.2], "600 K": [1.0, 1.1, 1.1, 1.2], "900 K": [1.1, 1.1, 1.2, 1.2]}, "seebeck_mass_in_electron_masses": {"300 K": [0.86, 0.88, 1.1, 2.2], "600 K": [1.3, 1.3, 1.5, 2.2], "900 K": [1.7, 1.7, 1.8, 2.2]}, "highest_power_factor_over_relaxation_time_1e10_W_per_m_K2_s": {"300 K": 9.6, "600 K": 32, "900 K": 59}, "doping_at_that_power_factor_per_cm3": {"300 K": 1e+21, "600 K": 1e+21, "900 K": 1e+21}, "seebeck_coefficient_at_that_power_factor_microvolt_per_K": {"300 K": 64, "600 K": 117, "900 K": 160}, "with_a_coefficient_of_at_least_100_microvolt_per_K": {"highest_power_factor_over_relaxation_time_1e10_W_per_m_K2_s": {"300 K": 5.8}, "doping_at_that_power_factor_per_cm3": {"300 K": 2e+20}, "seebeck_coefficient_at_that_power_factor_microvolt_per_K": {"300 K": 101}}, "gap_of_these_bands_eV": 0.84}, "structure": {"cell": {"a": 3.054, "c": 5.365}, "sites": [["Pd", "2c", 0, 0.5, 0], ["O", "2e", 0, 0, 0.25]], "relaxed_in": "r²SCAN", "starting_structure": "a measured one from the Crystallography Open Database"}, "ground_state": {"method": "r²SCAN", "program": "dft", "energy_above_hull_meV_per_atom": 0, "magnetic_order": "none"}, "notes_on_the_results": {"notes": ["HSE06's levels were calculated at every k-point. A rough fit to them, from r²SCAN's bands, served only to choose the first of those k-points.", "The bands have a gap of 0.84 eV, against an overlap of 0.26 eV in r²SCAN with spin–orbit coupling.", "Within 0.3 eV of their top, the valence bands have maxima at M (one valley) and at M (one valley, 0.19 eV lower). Valleys with a barrier of under 15 meV between them count as one. Where two bands cross, the interpolation can make the crossing look like a valley.", "The sums count the calculated bands' states within 1.2 eV of the band edges, with BoltzTraP2's limit on the Fermi function's argument (fd._FD_XMAX) set to 60. For the second set, our script finds the mean squared velocity at each energy in bins of 0.005 meV, on up to eight randomly shifted k-meshes.", "BoltzTraP2 interpolated the bands from 150 k-points that symmetry leaves distinct, and misses further points near the edges by about 1 meV. As a check, the sums were repeated with those further points in the interpolation, with other random shifts. That changes the given tables of Seebeck coefficients and conductivities by 1% or less, with a coefficient's size taken as at least 86 μV/K and at most 500.", "If the real crystal has a gap, even HSE06 may leave it too narrow or closed, since the structure was relaxed without one, which can move the bonds that set it.", "The undoped crystal's own electrons and holes change the coefficient by 10 μV/K or more up to 10¹⁹ per cm³ at 900 K, and the second set's often at heavier doping and lower temperature too. Those values hang on the gap, and on giving electrons and holes the same relaxation time.", "The undoped values hang on the gap, and the coefficient above all on the assumption that electrons and holes have the same relaxation time. At 600 K they hold only for a perfect crystal, since a real one's defects can outnumber so few carriers. At 300 K so few carriers cross the gap that they aren't given.", "The highest power factor is sought among the dopings of 10¹⁷ to 10²¹ per cm³ that give the coefficient the carriers' own sign, and leave the Fermi level within 0.5 eV of the gap. At 300, 600 and 900 K it is still rising at one of those limits. At 300 K its coefficient is under 100 μV/K in size, so the carriers' own conduction of heat would leave a poor thermoelectric.", "The remaining notes are on the crystal's structure and ground state.", "The ground state's bands, in r²SCAN, touch or overlap only slightly, and that functional can close a real gap."]}, "run_times": {"this_property": ["r²SCAN+SOC single point with band energies, 4 runs (4 atoms, 980 k-points): from 8 s (bands at 84 k-points) to 11 s (bands at 249 k-points) on 16 vCPUs (AMD EPYC), summing to 37 s.", "r²SCAN+SOC single point with band energies, 2 runs (4 atoms, 980 k-points): 11 s (bands at 4 k-points) and 17 s (bands at 24 k-points) on 4 vCPUs (AMD EPYC).", "Gaussian-process model of a hybrid's correction to the bands, 5 runs: 1 to 2 s each on 4 vCPUs (AMD EPYC), summing to 8 s.", "HSE06+SOC single point with band energies, 5 runs (4 atoms, 128 k-points, light settings): from 26 s (bands at 20 k-points) to 83 s (bands at 211 k-points) on 16 vCPUs, summing to 3.4 min.", "BoltzTraP2, band interpolation and Boltzmann transport, 2 runs (4 atoms, 3 bands): 9 s (174 irreducible k-points) and 12 s (150 irreducible k-points) on 4 vCPUs (Intel Xeon).", "BoltzTraP2, band interpolation and search for valleys (4 atoms, 3 bands, 150 irreducible k-points): 4 s on 4 vCPUs (Intel Xeon).", "Together these used 68 vCPU-minutes."]}}